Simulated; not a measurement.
{"formula": "Sr2AuN", "space_group": "R3m", "property": "orbital make-up of the electronic states", "method": {"name": "r²SCAN, with Löwdin's projections of the states", "program": "our DFT code", "known_error": "In our tests on 61 crystals, our DFT code and VASP agreed within 0.05 eV on a centre and 1 point on a share nine times in ten, but another choice of orbitals often changes a share by 10 to 60% of itself, and typically moves a centre by 0.1 eV, or by 0.3 for an early metal's d and 0.7 for a metal's p."}, "notes": ["Our DFT code projects the states on free atoms' orbitals, made orthogonal by Löwdin's method, and our own script averages over energy, so counts and shares are approximate.", "A shell's centre is the mean energy of the middle 80% of its filled states, over all its element's atoms, and its marks are the means around their 10% and 90% points. Its count includes its share of the bonds, so a formally empty shell has one too.", "What a shell has below the lowest energy that is counted, as in the 2s bands of N, O and F, is left out, so its count can be short.", "Energies are from the valence-band top, and states are counted down to −12 eV. A shell may have gaps between its marks, so its centre is a mean and needn't be a level. Weight in a distant band can pull a mark far out, and the centre too.", "The shares of the highest filled and the lowest empty state are means over any states that are degenerate with them. Those within 0.3 eV can differ, since a flatter band nearby can outweigh that state.", "The empty d shell of Sr is projected on for the shares, and not for the counts.", "The d shell of Sr is wide enough to take in part of the neighbours' states, so its weight in the filled states can be too high.", "These states are calculated without spin–orbit coupling, which would split Au 5d."], "caution": "Some of these results are doubtful; see the notes after them.", "structure": {"cell": {"a": 3.865, "c": 22.417}, "sites": [["Sr", "3a", 0, 0, 0], ["Sr", "3a", 0, 0, 0.212], ["Au", "3a", 0, 0, 0.439], ["N", "3a", 0, 0, 0.6055]], "relaxed_in": "r²SCAN", "starting_structure": "a calculated one from the Alexandria database"}, "values": {"filled_shells": {"Au 5d": {"electrons_per_atom": 9.9, "centre_eV": -3.38, "lower_mark_eV": -3.6, "upper_mark_eV": -2.9}, "N 2p": {"electrons_per_atom": 4.8, "centre_eV": -0.32, "lower_mark_eV": -0.9, "upper_mark_eV": -0.1}}, "shares_within_0.3_eV_of_the_valence_band_top_percent": {"N 2p": 74, "Sr 4d": 20, "Au 5d": 1, "the rest": 5}, "shares_within_0.3_eV_of_the_conduction_band_bottom_percent": {"Sr 4d": 45, "N 2p": 5, "Au 5d": 1, "the rest": 49}, "shares_of_the_highest_filled_state_percent": {"N 2p": 75, "Sr 4d": 17, "Au 5d": 1, "the rest": 8}, "shares_of_the_lowest_empty_state_percent": {"Sr 4d": 53, "N 2p": 1, "the rest": 47}}, "ground_state": {"method": "r²SCAN", "program": "our DFT code", "energy_above_hull_meV_per_atom": 15, "magnetic_order": "none"}, "notes_on_the_results": {"notes": ["The rest of the states lies in shells that aren't named, such as most elements' outer s, or in no orbital, as between the atoms. At the conduction-band bottom it is so large that the named shells are a poor description. Most metals' empty p shells aren't projected on, so their neighbours' counts and shares take in part of that weight.", "The remaining notes are on the crystal's structure and ground state.", "Another structure of this formula, a measured one (COD 1510242) in space group Cmcm, lies 12 meV per atom below the crystal.", "At its size, the gap in r²SCAN is typically 20 to 40% too narrow, by our tests, and can be under half the real one."]}, "run_times": {"this_property": ["Our DFT code, r²SCAN single point with density of states, 2 runs (4 atoms, 9×9×9 k-mesh, 17×17×17 k-mesh for the density of states): 16 s each on 16 vCPUs (AMD EPYC).", "Of these, the runs added for the analysis of the shells (methods run: r²SCAN) used 4.3 vCPU-minutes.", "Of these, the runs added for the analysis of the band edges (methods run: r²SCAN) used 4.3 vCPU-minutes.", "A calculation may also rest on runs that weren't added for it."]}}